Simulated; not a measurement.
{"formula": "CsTaV2O8", "space_group": "P2_1/m", "property": "electric field gradients and quadrupole couplings", "method": {"name": "r²SCAN", "program": "dft", "known_error": "In our tests on 74 crystals, 83 quadrupole couplings of various elements lay typically 10% from the measured ones, and within 25% four times in five, though small ones can be far off."}, "notes": ["The gradients are for atoms at rest. Vzz is the tensor's principal value of largest size. A coupling is the size of eQVzz/h, for the isotope's tabulated quadrupole moment Q (Stone, IAEA, INDC(NDS)-0833, 2021). A site's number counts its element's sites in the structure's order.", "Spin–orbit coupling is left out, which can move the gradients at and beside Ta. In our tests it moved some heavy elements' by next to nothing, and Bi's in Bi₂Se₃ by over half.", "The remaining notes are on the crystal's structure and ground state.", "In a chromate or an alkali metal's vanadate, the gap in r²SCAN can be too wide, as four were by 15 to 23% in our tests."], "caution": "Some of these results are doubtful; see the notes after them.", "structure": {"cell": {"a": 9.092, "b": 5.637, "c": 16.68, "beta": 105.85}, "sites": [["Cs", "2e", 0.0072, 0.25, 0.1092], ["Cs", "2e", 0.4666, 0.25, 0.3813], ["Ta", "2e", 0.5759, 0.25, 0.153], ["Ta", "2e", 0.9095, 0.25, 0.3487], ["V", "2e", 0.2084, 0.25, 0.5406], ["V", "2e", 0.292, 0.25, 0.9453], ["V", "2e", 0.6594, 0.25, 0.8387], ["V", "2e", 0.8921, 0.25, 0.7057], ["O", "2e", 0.1125, 0.25, 0.4364], ["O", "2e", 0.1185, 0.25, 0.9533], ["O", "2e", 0.3905, 0.25, 0.5494], ["O", "2e", 0.4188, 0.25, 0.0424], ["O", "2e", 0.7304, 0.25, 0.9378], ["O", "2e", 0.7216, 0.25, 0.2608], ["O", "2e", 0.7541, 0.25, 0.6219], ["O", "2e", 0.8168, 0.25, 0.7937], ["O", "4f", -0.0006, 0.0055, 0.2895], ["O", "4f", 0.1639, 0.5039, 0.5894], ["O", "4f", 0.3142, 0.5018, 0.888], ["O", "4f", 0.448, 0.0057, 0.1911]], "relaxed_in": "r²SCAN", "starting_structure": "a calculated one from the Materials Project"}, "values": {"sites": {"Cs1": {"Vzz_1e21_V_per_m2": 5.0, "asymmetry": 0.18, "isotope": "133Cs", "quadrupole_coupling_size_MHz": 0.415, "highest_NQR_line_MHz": 0.089}, "Cs2": {"Vzz_1e21_V_per_m2": 6.42, "asymmetry": 0.16, "isotope": "133Cs", "quadrupole_coupling_size_MHz": 0.533, "highest_NQR_line_MHz": 0.114}, "Ta1": {"Vzz_1e21_V_per_m2": -8.81, "asymmetry": 0.05, "isotope": "181Ta", "quadrupole_coupling_size_MHz": 675, "highest_NQR_line_MHz": 145}, "Ta2": {"Vzz_1e21_V_per_m2": -5.63, "asymmetry": 0.38, "isotope": "181Ta", "quadrupole_coupling_size_MHz": 432, "highest_NQR_line_MHz": 91.1}, "V1": {"Vzz_1e21_V_per_m2": -1.54, "asymmetry": 0.54, "Vzz_axis": "at 16° to its shortest bond (to O)", "isotope": "51V", "quadrupole_coupling_size_MHz": 1.93, "highest_NQR_line_MHz": 0.401}, "V2": {"Vzz_1e21_V_per_m2": 2.01, "asymmetry": 0.9, "Vzz_axis": "along b", "isotope": "51V", "quadrupole_coupling_size_MHz": 2.53, "highest_NQR_line_MHz": 0.494}, "V3": {"Vzz_1e21_V_per_m2": 2.84, "asymmetry": 0.57, "Vzz_axis": "towards a neighbouring O", "isotope": "51V", "quadrupole_coupling_size_MHz": 3.57, "highest_NQR_line_MHz": 0.739}, "V4": {"Vzz_1e21_V_per_m2": 3.18, "asymmetry": 0.81, "Vzz_axis": "towards a neighbouring O", "isotope": "51V", "quadrupole_coupling_size_MHz": 3.99, "highest_NQR_line_MHz": 0.796}, "O1": {"Vzz_1e21_V_per_m2": 3.19, "asymmetry": 0.74, "isotope": "17O", "quadrupole_coupling_size_MHz": 1.98, "highest_NQR_line_MHz": 0.546}, "O2": {"Vzz_1e21_V_per_m2": -1.02, "asymmetry": 0.11, "isotope": "17O", "quadrupole_coupling_size_MHz": 0.634, "highest_NQR_line_MHz": 0.19}, "O3": {"Vzz_1e21_V_per_m2": -0.84, "asymmetry": 0.26, "isotope": "17O", "quadrupole_coupling_size_MHz": 0.521, "highest_NQR_line_MHz": 0.154}, "O4": {"Vzz_1e21_V_per_m2": 3.22, "asymmetry": 0.88, "isotope": "17O", "quadrupole_coupling_size_MHz": 1.99, "highest_NQR_line_MHz": 0.538}, "O5": {"Vzz_1e21_V_per_m2": 0.9, "asymmetry": 0.17, "isotope": "17O", "quadrupole_coupling_size_MHz": 0.556, "highest_NQR_line_MHz": 0.166}, "O6": {"Vzz_1e21_V_per_m2": 1.3, "asymmetry": 0.42, "isotope": "17O", "quadrupole_coupling_size_MHz": 0.805, "highest_NQR_line_MHz": 0.234}, "O7": {"Vzz_1e21_V_per_m2": 1.03, "asymmetry": 0.38, "isotope": "17O", "quadrupole_coupling_size_MHz": 0.641, "highest_NQR_line_MHz": 0.187}, "O8": {"Vzz_1e21_V_per_m2": 4.27, "asymmetry": 0.82, "isotope": "17O", "quadrupole_coupling_size_MHz": 2.65, "highest_NQR_line_MHz": 0.72}, "O9": {"Vzz_1e21_V_per_m2": -3.2, "asymmetry": 0.89, "isotope": "17O", "quadrupole_coupling_size_MHz": 1.98, "highest_NQR_line_MHz": 0.534}, "O10": {"Vzz_1e21_V_per_m2": 3.32, "asymmetry": 0.63, "isotope": "17O", "quadrupole_coupling_size_MHz": 2.05, "highest_NQR_line_MHz": 0.577}, "O11": {"Vzz_1e21_V_per_m2": 3.31, "asymmetry": 0.4, "isotope": "17O", "quadrupole_coupling_size_MHz": 2.05, "highest_NQR_line_MHz": 0.597}, "O12": {"Vzz_1e21_V_per_m2": -2.99, "asymmetry": 0.92, "isotope": "17O", "quadrupole_coupling_size_MHz": 1.85, "highest_NQR_line_MHz": 0.496}}}, "ground_state": {"method": "r²SCAN", "program": "dft", "energy_above_hull_meV_per_atom": 5, "magnetic_order": "none"}, "notes_on_the_results": {"notes": ["By Löwdin's projections, V2's d orbitals hold 3.24 electrons, and dxy + dx²−y² − (dxz + dyz)/2 − dz² is +0.14, with z along the axis of Vzz; V3's d orbitals hold 3.27 electrons, and dxy + dx²−y² − (dxz + dyz)/2 − dz² is +0.16, with z along the axis of Vzz; V4's d orbitals hold 3.26 electrons, and dxy + dx²−y² − (dxz + dyz)/2 − dz² is +0.15, with z along the axis of Vzz. These counts move charge from anions to cations, so they compare only between sites with like neighbours, and to about 0.03 electron. A positive imbalance makes Vzz more positive, but uneven p orbitals, which aren't counted, often outweigh it.", "Where the asymmetry is near 1, Vzz's sign and axis say little.", "The remaining notes are on the crystal's structure and ground state.", "The crystal lies 5 meV per atom above another structure of this formula, one from Alexandria in space group P-3m1."]}, "run_times": {"this_property": ["r²SCAN single point with electric field gradients (48 atoms, 60 k-points): 39 s on 16 vCPUs (AMD EPYC).", "r²SCAN single point (48 atoms, 60 k-points): 56 s on 16 vCPUs (AMD EPYC).", "Together these used 25 vCPU-minutes."]}}